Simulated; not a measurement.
{"subject": "A step of wet etching: the Ge–Si bond of Ge(OH)–Si at a corner of a ten-atom cage cut from silicon and capped with H, as on a (111) face, with Si elsewhere, attacked in water by HF₂⁻, with 3 further water molecules", "context": "The cluster is a free molecule that stands for one site of SiGe, with no lattice to hold it. The etchant is met in buffered and dilute HF. Clusters and etchants are crossed systematically, so this needn't be a workable etch, and one step's rate isn't a film's etch rate.", "cluster_smiles": "[OH][Ge:1]12[SiH2][SiH]3[SiH2][SiH]([SiH2][SiH]([SiH2]3)[SiH2:2]1)[SiH2]2", "etchant_smiles": "[F-:3].F", "numbered_atoms": "1 is the centre, 2 leaves it, and 3 or an atom like it attacks. Protons on N, O, S and halogens are free to move, so the names are of the starting forms.", "total_charge": -1, "method": {"search": "A learned potential (OrbMol-v2), with a correction for the solvent that we fitted to DFT, searched at random for the complexes, intermediates and saddles, with protons passing directly or by way of the other molecules. It kept only paths on which the named etchant breaks the named bond, though a water may bind the centre too, and which leave the cluster's other bonds whole. So an attack by another of the molecules, on another bond or on a capping group may be faster. Most of that search ran on a quicker network that we taught to copy the potential, which then refined the lowest. All structures are closed shells, so no path by way of radicals, or of the solid's own electrons and holes, was searched.", "structures_and_vibrations": "B3LYP-D4 in PySCF, in a C-PCM continuum of water with SMD's radii (but at least 2 Å for metals), then converged the lowest candidates, followed each saddle downhill to both its ends by relaxations in short steps, and gave the vibrations, by differences of its forces. Its basis is def2-SVP on H to F, and def2-TZVP on heavier atoms without the main groups' f functions, with diffuse functions on N, chalcogens and halogens. Every structure, vibration and energy here is from DFT or beyond. ", "energies": "Final energies are single points by PySCF, in the def2-TZVPD basis with density fitting, in SMD's continuum of water at 25 °C, with SMD18's radii for Br and I and at least 2 Å for each metal. Elements past Kr have def2's scalar-relativistic core potentials, and there is no other relativity, no spin–orbit coupling and no counterpoise correction. The second continuum is C-PCM, with 1.2 times the van der Waals radii (1.32 Å for H, and at least 2.4 Å for metals) and no surface tensions. The values in a vacuum are on the same structures. There most ions with two or more negative charges don't bind their last electrons, which only the basis holds in.", "charges_and_bond_orders": "Charges, Wiberg's bond orders (both in intrinsic atomic orbitals) and frontier levels are ωB97M-V's in SMD. Atoms are numbered by their lines in that point's own structure, and angles are in degrees.", "free_energies": "A free energy adds to each method's energy the zero-point and thermal terms of a rigid rotor and harmonic oscillator, with Grimme's free-rotor entropy for soft modes, at 1 mol/L. Each state is the lowest arrangement that was found for it, with no symmetry number or entropy of conformers, so values are for one bond. Changes of conformer and of hydrogen bonds, the moves of protons away from an intermediate's centre or within the reactants' and products' complexes, and a metal's uptake of water are all taken to be fast.", "barriers_and_rates": "The barrier is the largest rise in free energy along the path, from the separate reactants, their complex, or any intermediate that is reached before that rise's top. B3LYP-D4, with estimated thermal terms, judges which minima off the path are so reached. But where such a minimum seemed deep enough to raise the barrier, and its way in lay within about 30 kJ/mol of that top, ωB97M-V at 25 °C settles it for all methods. Every method's barrier is along the path that is lowest by ωB97M-V, which needn't be its own lowest. Rates are Eyring's, with no tunnelling or recrossing. The continuum is that of pure water at 25 °C at every temperature, which is a rough stand-in for a hot or concentrated bath, and its own entropy is counted in the energy. Bringing molecules together costs a gas's entropy here, so a barrier from the separate reactants probably grows too fast with temperature, by roughly 15 kJ/mol in 100 K, and these rates give no reliable activation energy."}, "known_errors": "These calculations missed their check against measurements, in every method. On 31 measured rates of molecules in water, ωB97M-V's barriers are 13 kJ/mol (17%) off on average, which is over a hundredfold in rate. It orders 49 of 53 clearly different pairs of molecules' rates rightly, but its differences are about as far off as the measured ones are large. Against 19 etch rates of Si, Ge and their compounds, each taken as one site's barrier, it's 27 kJ/mol (30%) off, and orders only 16 of 21 clear pairs rightly, so it doesn't predict selectivities. Its 22 activation energies are 30 kJ/mol (51%) too low on average. No molecule tested an oxidation, fluoride's attack on Si, or any bond of Si or Ge but Si–O, and nothing tested HfO₂, ZrO₂, a low-k film or any III–V compound but AlN. For bonds of Ge, ωB97M-V rightly makes SiGe slower than Si in TMAH, but with a barrier 40 kJ/mol (46%) too high. That of Ge in H₂O₂ is 57 (83%) too high, which wrongly makes it slower than Si there, though it really etches far faster. In our own tests, three new searches in place of the one, with an earlier and less thorough way of following them up, moved 102 barriers by 4 kJ/mol (6%) on average, 13 of them by over 10, and by at most 26. Converging and vibrating the structures again in a triple-zeta basis on every atom moved 21 smaller cases' barriers by 1.2 kJ/mol (1.4%) on average, and by at most 4. The forces leave out the grid's response. Adding it, on a finer grid, moved 34 structures' free energies by 0.3 kJ/mol on average (0.4% of a typical barrier), and by at most 3.", "separate_reactants": {"about": "The zero of every level is the cluster alone at 1 mol/L, and the etchant together with its waters at 1 mol/L, each in the continuum. The etchant's waters are arranged as in a further search, for forms with fewer hydrogen bonds, whose softer vibrations lower the free energy. ", "cluster": {"centre": "Ge2", "centre's_charge": 0.35, "centre's_neighbours": [{"atoms": "Ge2–Si10", "group": "SiH₂(Si), which leaves", "length_ang": 2.397, "bond_order": 0.97, "charge": 0.27}, {"atoms": "Ge2–O1", "group": "OH", "length_ang": 1.847, "bond_order": 0.74, "charge": -0.88, "hydrogen_bonds_accepted": 0, "angle_from_the_leaving_atom": 105}, {"atoms": "Ge2–Si3", "group": "SiH₂(Si)", "length_ang": 2.404, "bond_order": 0.95, "charge": 0.25, "angle_from_the_leaving_atom": 110}, {"atoms": "Ge2–Si11", "group": "SiH₂(Si)", "length_ang": 2.404, "bond_order": 0.95, "charge": 0.25, "angle_from_the_leaving_atom": 110}], "highest_filled_eV": -9.034, "lowest_empty_eV": 0.162}, "etchant_with_its_waters": {"molecules": "HF₂⁻ + 3 H₂O", "highest_filled_eV": -11.33, "imaginary_modes_counted_as_real_per_cm": ["52i"]}}, "mechanism": "direct: no adduct of the new group was found to lie on the path", "lowest_path_found": [{"point": "the reactants' complex", "molecules": "GeSi₉H₁₆O + HF₂⁻ + 3 H₂O", "free_energy_at_25_C_kJ_per_mol": {"ωB97M-V": 30.4, "PBE0-D3(BJ)": 26.4, "r²SCAN-D4": 21.7, "LC-ωPBE-D3(BJ)": 33.5, "ωB97M-V in C-PCM": 29.3}, "energy_without_thermal_terms_by_ωB97M-V_kJ_per_mol": -46.4, "centre": "Ge2", "centre's_charge": 0.34, "centre's_neighbours": [{"atoms": "Ge2–Si10", "group": "SiH₂(Si), which leaves", "length_ang": 2.405, "bond_order": 0.95, "charge": 0.24}, {"atoms": "Ge2–O1", "group": "OH", "length_ang": 1.839, "bond_order": 0.75, "charge": -0.85, "hydrogen_bonds_accepted": 1, "angle_from_the_leaving_atom": 111}, {"atoms": "Ge2–Si3", "group": "SiH₂(Si)", "length_ang": 2.404, "bond_order": 0.96, "charge": 0.25, "angle_from_the_leaving_atom": 111}, {"atoms": "Ge2–Si11", "group": "SiH₂(Si)", "length_ang": 2.398, "bond_order": 0.97, "charge": 0.27, "angle_from_the_leaving_atom": 109}]}, {"point": "saddle 1", "what": "Between the two ends of its descents, Ge2–F12 forms, Ge2–Si10 breaks, H17 moves from O1 to Si10 and H33 moves from F13 to O1.", "unstable_mode_per_cm": "506i", "that_mode_mostly_changes": ["Si10–H17", "F13–H33", "O1–H17", "O1–H33"], "free_energy_at_25_C_kJ_per_mol": {"ωB97M-V": 154.9, "PBE0-D3(BJ)": 156.7, "r²SCAN-D4": 140.9, "LC-ωPBE-D3(BJ)": 177.5, "ωB97M-V in C-PCM": 157.9}, "energy_without_thermal_terms_by_ωB97M-V_kJ_per_mol": 101.5, "centre": "Ge2", "centre's_charge": 0.89, "centre's_neighbours": [{"atoms": "Ge2–Si10", "group": "SiH₂(Si), which leaves", "length_ang": 4.085, "bond_order": 0, "charge": -0.2}, {"atoms": "Ge2–O1", "group": "OH₂", "length_ang": 1.851, "bond_order": 0.67, "charge": -0.74, "hydrogen_bonds_accepted": 1, "angle_from_the_leaving_atom": 46}, {"atoms": "Ge2–Si3", "group": "SiH₂(Si)", "length_ang": 2.414, "bond_order": 0.94, "charge": 0.27, "angle_from_the_leaving_atom": 82}, {"atoms": "Ge2–Si11", "group": "SiH₂(Si)", "length_ang": 2.413, "bond_order": 0.93, "charge": 0.26, "angle_from_the_leaving_atom": 98}, {"atoms": "Ge2–F12", "group": "F", "length_ang": 1.818, "bond_order": 0.6, "charge": -0.57, "hydrogen_bonds_accepted": 1, "angle_from_the_leaving_atom": 142}], "other_changing_bonds": [{"atoms": "O1–H17", "length_ang": 1.11, "bond_order": 0.53}, {"atoms": "O1–H33", "length_ang": 1.165, "bond_order": 0.47}, {"atoms": "Si10–H17", "length_ang": 1.99, "bond_order": 0.36}, {"atoms": "F13–H33", "length_ang": 1.19, "bond_order": 0.36}]}, {"point": "the products' complex", "molecules": "GeSi₉H₁₇OF + F⁻ + 3 H₂O", "free_energy_at_25_C_kJ_per_mol": {"ωB97M-V": 27.5, "PBE0-D3(BJ)": 46.1, "r²SCAN-D4": 29.7, "LC-ωPBE-D3(BJ)": 41.3, "ωB97M-V in C-PCM": 34.1}, "energy_without_thermal_terms_by_ωB97M-V_kJ_per_mol": -36.3, "centre": "Ge2", "centre's_charge": 0.89, "centre's_neighbours": [{"atoms": "Ge2–Si10", "group": "SiH₃(Si), which leaves", "length_ang": 4.303, "bond_order": 0, "charge": 0.41}, {"atoms": "Ge2–O1", "group": "OH", "length_ang": 1.787, "bond_order": 0.86, "charge": -0.89, "hydrogen_bonds_accepted": 0}, {"atoms": "Ge2–Si3", "group": "SiH₂(Si)", "length_ang": 2.414, "bond_order": 0.93, "charge": 0.23}, {"atoms": "Ge2–Si11", "group": "SiH₂(Si)", "length_ang": 2.411, "bond_order": 0.94, "charge": 0.25}, {"atoms": "Ge2–F12", "group": "F", "length_ang": 1.846, "bond_order": 0.53, "charge": -0.59, "hydrogen_bonds_accepted": 1}]}], "barrier": {"at_25_C_kJ_per_mol": {"ωB97M-V": 154.9, "PBE0-D3(BJ)": 156.7, "r²SCAN-D4": 140.9, "LC-ωPBE-D3(BJ)": 177.5, "ωB97M-V in C-PCM": 157.9}, "range_over_the_methods_kJ_per_mol": 36.6, "that_range_as_percent_of_ωB97M-V's_barrier": 24, "by_ωB97M-V_it_runs": "from the separate reactants to saddle 1", "its_parts_by_ωB97M-V_kJ_per_mol": {"energy_in_a_vacuum": 34.2, "the_continuum": 67.3, "zero_point_energy": -8.0, "thermal_enthalpy": -2.9, "minus_T_times_entropy": 64.2}, "the_same_rise_by_the_structures'_B3LYP-D4_kJ_per_mol": 156.5}, "rates": [{"celsius": 25, "barrier_by_ωB97M-V_kJ_per_mol": 154.9, "log10_of_the_rate_per_second_with_1_mol_per_L_of_etchant": {"ωB97M-V": -14.3, "PBE0-D3(BJ)": -14.7, "r²SCAN-D4": -11.9, "LC-ωPBE-D3(BJ)": -18.3, "ωB97M-V in C-PCM": -14.9}, "log10_of_the_dilute_rate_constant_from_the_separate_reactants_by_ωB97M-V_L_per_mol_s": -14.3}, {"celsius": 80, "barrier_by_ωB97M-V_kJ_per_mol": 166.6, "log10_of_the_rate_per_second_with_1_mol_per_L_of_etchant": {"ωB97M-V": -11.8, "PBE0-D3(BJ)": -12.0, "r²SCAN-D4": -9.7, "LC-ωPBE-D3(BJ)": -15.1, "ωB97M-V in C-PCM": -12.2}}], "net_reaction": {"about": "That bond's reaction with the neutral reagent, between separate molecules in the continuum with no explicit water, each at 1 mol/L but for water, which is pure. Against eight measured equilibria, ωB97M-V's net reactions are 28 kJ/mol (109%) too favourable for the four in which HF replaces a borate's OH, and 6 (47%) off on average for the rest. Against the NBS tables (Wagman et al., J. Phys. Chem. Ref. Data 11, Suppl. 2, 1982), ωB97M-V in SMD hydrates a lone HF 14 kJ/mol (43%) too weakly, and a water 4 kJ/mol (16%) too strongly, which by itself makes the side with HF too high.", "smiles": "F + [OH][Ge]12[SiH2][SiH]3[SiH2][SiH]([SiH2][SiH]([SiH2]3)[SiH2]1)[SiH2]2 >> [OH][Ge]1([F])[SiH2][SiH]2[SiH2][SiH]([SiH3])[SiH2][SiH]([SiH2]2)[SiH2]1", "free_energy_at_25_C_kJ_per_mol": {"ωB97M-V": -18.0, "PBE0-D3(BJ)": 0.3, "r²SCAN-D4": -16.4, "LC-ωPBE-D3(BJ)": -4.7, "ωB97M-V in C-PCM": -14.8}, "energy_without_thermal_terms_by_ωB97M-V_kJ_per_mol": -45.4}, "other_saddles_or_held_points": {"about": "These are the structures' own B3LYP-D4 energies, with no thermal terms, above the reactants' complex. None is on the paths above.", "list": [{"between": ["the reactants' complex", "an adduct"], "is_a_saddle": true, "energy_kJ_per_mol": 82.9, "changing_bonds_ang": ["Ge–F 2.30"]}, {"between": ["an adduct", "an adduct"], "is_a_saddle": true, "energy_kJ_per_mol": 94.3, "changing_bonds_ang": ["O–H 1.24", "F–H 1.30", "O–H 1.18", "O–H 1.09"]}, {"between": ["the reactants' complex", "an adduct"], "is_a_saddle": true, "energy_kJ_per_mol": 107.4, "changing_bonds_ang": ["O–H 1.81", "Ge–F 2.25", "F–H 1.88"]}, {"between": ["the reactants' complex", "an intermediate with the bond broken and a new group on the centre"], "is_a_saddle": false, "energy_kJ_per_mol": 135.0, "changing_bonds_ang": ["Ge–Si 4.31"]}, {"between": ["an intermediate with the bond broken and a new group on the centre", "an adduct"], "is_a_saddle": false, "energy_kJ_per_mol": 135.4, "changing_bonds_ang": ["Ge–Si 4.31"]}, {"between": ["an intermediate with the bond broken and a new group on the centre", "a side reaction's product"], "is_a_saddle": false, "energy_kJ_per_mol": 136.7, "changing_bonds_ang": ["Ge–Si 4.30"]}, {"between": ["an intermediate with the bond broken and a new group on the centre", "an adduct"], "is_a_saddle": false, "energy_kJ_per_mol": 146.8, "changing_bonds_ang": ["Ge–Si 3.91"]}]}, "starts_in_the_search": 9041, "series": ["M(OH)–M′ in a ten-atom cage, as on a (111) face, in which what changes is the elements", "Ge(OH)–Si at a corner of a ten-atom cage cut from silicon and capped with H, as on a (111) face, with Si elsewhere with each etchant"], "structures_ang": {"the separate cluster": ["O -2.942 -2.052 1.758", "Ge -1.588 -1.069 0.973", "Si 0.101 -0.525 2.595", "Si 1.820 0.616 1.474", "Si 0.957 2.573 0.504", "Si -0.705 2.055 -1.072", "Si 0.202 0.664 -2.733", "Si 1.054 -1.309 -1.785", "Si 2.706 -0.764 -0.207", "Si -0.681 -2.491 -0.731", "Si -2.475 0.941 -0.003", "H -3.374 -1.546 2.464", "H -0.486 0.329 3.663", "H 0.617 -1.773 3.220", "H 2.897 0.975 2.442", "H 2.058 3.319 -0.167", "H 0.388 3.451 1.565", "H -1.208 3.313 -1.697", "H -0.845 0.329 -3.738", "H 1.299 1.386 -3.435", "H 1.649 -2.160 -2.857", "H 3.824 -0.055 -0.890", "H 3.255 -2.009 0.400", "H -1.745 -2.845 -1.709", "H -0.166 -3.744 -0.117", "H -3.544 0.594 -0.979", "H -3.068 1.797 1.060"], "the reactants' complex": ["O 2.010 0.001 1.918", "Ge 0.426 -0.352 1.053", "Si -1.144 1.417 1.477", "Si -3.165 0.855 0.426", "Si -3.963 -1.169 1.312", "Si -2.431 -2.907 0.922", "Si -2.101 -3.124 -1.393", "Si -1.272 -1.123 -2.300", "Si -2.794 0.615 -1.880", "Si 0.797 -0.631 -1.307", "Si -0.393 -2.408 1.976", "F 3.851 2.507 -2.136", "F 4.931 1.720 -0.272", "O 2.893 2.518 1.362", "O 1.593 3.453 -0.945", "O 4.285 -0.824 0.496", "H 2.289 0.941 1.756", "H -1.339 1.559 2.946", "H -0.623 2.706 0.947", "H -4.172 1.931 0.660", "H -4.195 -1.018 2.775", "H -5.265 -1.511 0.674", "H -2.977 -4.183 1.470", "H -3.398 -3.466 -2.041", "H -1.145 -4.233 -1.666", "H -1.098 -1.283 -3.774", "H -2.267 1.892 -2.438", "H -4.085 0.317 -2.561", "H 1.375 0.608 -1.891", "H 1.750 -1.750 -1.537", "H -0.588 -2.260 3.444", "H 0.596 -3.495 1.741", "H 4.380 2.125 -1.267", "H 3.709 2.262 0.876", "H 2.318 2.879 0.650", "H 0.838 2.897 -1.193", "H 2.343 3.115 -1.485", "H 3.475 -0.643 1.023", "H 4.558 0.065 0.183"], "saddle 1": ["O 0.286 1.756 -0.335", "Ge 0.922 0.165 -1.034", "Si -0.833 -0.807 -2.376", "Si -1.631 -2.798 -1.419", "Si 0.127 -3.978 -0.402", "Si 0.956 -2.796 1.451", "Si -0.758 -2.145 2.925", "Si -2.630 -1.089 1.970", "Si -3.321 -2.418 0.163", "Si -2.249 1.156 1.342", "Si 2.220 -0.995 0.637", "F 2.108 0.878 -2.214", "F 1.777 3.166 0.820", "O 3.995 2.294 -0.553", "O -0.101 3.807 -2.332", "O 1.746 5.319 -0.809", "H -0.641 1.585 0.252", "H -1.880 0.234 -2.543", "H -0.192 -1.075 -3.691", "H -2.168 -3.609 -2.551", "H 1.226 -4.228 -1.376", "H -0.396 -5.298 0.049", "H 1.913 -3.672 2.190", "H -0.138 -1.275 3.967", "H -1.177 -3.401 3.615", "H -3.702 -1.299 3.000", "H -4.479 -1.789 -0.538", "H -3.771 -3.766 0.619", "H -3.644 1.491 0.855", "H -2.297 1.779 2.723", "H 2.589 -0.002 1.677", "H 3.445 -1.474 -0.057", "H 1.021 2.436 0.260", "H 3.525 1.827 -1.265", "H 3.266 2.628 0.012", "H 0.538 4.417 -1.903", "H -0.088 3.031 -1.740", "H 2.621 5.370 -1.224", "H 1.816 4.575 -0.166"], "the products' complex": ["O -1.124 0.070 2.898", "Ge 0.109 -0.373 1.683", "Si -0.777 -1.301 -0.362", "Si 0.905 -1.345 -2.009", "Si 3.053 -1.144 -1.078", "Si 3.346 0.954 -0.062", "Si 2.905 2.679 -1.592", "Si 0.764 2.502 -2.540", "Si 0.538 0.393 -3.544", "Si -0.913 2.878 -0.945", "Si 1.952 1.176 1.820", "F 0.873 -1.882 2.422", "F -3.422 -0.819 2.286", "O -0.839 -3.868 3.445", "O -4.334 0.871 0.526", "O -3.233 -3.374 2.127", "H -0.760 1.931 0.188", "H -1.239 -2.675 -0.036", "H -1.933 -0.484 -0.808", "H 0.809 -2.649 -2.727", "H 3.277 -2.223 -0.076", "H 4.060 -1.299 -2.163", "H 4.758 1.080 0.401", "H 3.056 3.992 -0.906", "H 3.914 2.614 -2.687", "H 0.625 3.548 -3.596", "H 1.533 0.282 -4.647", "H -0.823 0.252 -4.133", "H -0.825 4.259 -0.404", "H -2.261 2.670 -1.535", "H 2.683 0.836 3.070", "H 1.402 2.551 1.935", "H -2.038 -0.294 2.672", "H -0.231 -3.186 3.106", "H -1.687 -3.698 2.969", "H -3.976 0.211 1.180", "H -3.725 0.827 -0.225", "H -3.093 -3.585 1.191", "H -3.327 -2.377 2.155"]}, "run_times": ["search by a learned potential (OrbMol-v2) plus a model of solvation (39 atoms): 962 s on 32 vCPUs (Intel Xeon).", "convergence of saddles, with the descents to their ends, by B3LYP-D4 in C-PCM water, in PySCF, 18 runs (39 atoms): 356 to 15,645 s each on 32 vCPUs (AMD EPYC, Intel Xeon).", "relaxation of the lowest candidates by B3LYP-D4 in C-PCM water, in PySCF, 2 runs (39 atoms): 1,337 to 1,776 s each on 32 vCPUs (AMD EPYC).", "vibrations by B3LYP-D4 in C-PCM water, in PySCF, 10 runs (27 to 39 atoms): 1,036 to 2,835 s each on 32 vCPUs (AMD EPYC, Intel Xeon).", "def2-TZVPD single points in PySCF, in four functionals in SMD water, and in ωB97M-V also in C-PCM and a vacuum, 5 runs (39 atoms): 1,201 to 2,152 s each on 16 vCPUs (AMD EPYC, Intel Xeon).", "search by a learned potential (OrbMol-v2) plus a model of solvation, 3 runs (12 to 29 atoms): 308 to 464 s each on 16 vCPUs (AMD EPYC, Intel Xeon).", "relaxation of the lowest candidates by B3LYP-D4 in C-PCM water, in PySCF, 2 runs (27 to 29 atoms): 99 to 681 s each on 16 vCPUs (AMD EPYC).", "relaxation of the lowest candidates by B3LYP-D4 in C-PCM water, in PySCF, 2 runs (2 to 12 atoms): 12 to 105 s each on 4 vCPUs (AMD EPYC).", "vibrations by B3LYP-D4 in C-PCM water, in PySCF, 2 runs (2 to 12 atoms): 7 to 189 s each on 4 vCPUs (AMD EPYC).", "search by a learned potential (OrbMol-v2) plus a model of solvation (2 atoms): 11 s on 4 vCPUs (AMD EPYC).", "def2-TZVPD single points in PySCF, in four functionals in SMD water, and in ωB97M-V also in C-PCM and a vacuum, 2 runs (27 to 29 atoms): 669 to 945 s each on 8 vCPUs (AMD EPYC).", "def2-TZVPD single points in PySCF, in four functionals in SMD water, and in ωB97M-V also in C-PCM and a vacuum, 2 runs (2 to 12 atoms): 11 to 116 s each on 4 vCPUs (AMD EPYC, Intel Xeon)."]}